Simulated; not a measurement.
{"step": "Ta(NH3)Cl4* → Ta(NH3)Cl3* + Cl*", "face": "ε-TaN(10-11)", "about": "Part of a network of reactions for the thermal atomic layer deposition of TaN on itself. The slab was cut from the crystal at rev-vdW-DF2's lattice (a = 5.210, c = 2.913 Å), and is 9.2 Å thick, with its lowest 58% of atoms held and N outermost. In rev-vdW-DF2 it had the lowest surface energy of 12 endings with the film's own formula, of 4 low-index faces that aren't polar, each in its smallest cell. In rev-vdW-DF2's tests of this slab with Cl, CO and an adatom, a finer k-mesh than the energies' moved an energy of adsorption by up to 0.02 eV (0.7%), a wider cell (where the site was the same) by 0.006 eV (0.3%), and more held layers by 0.03 eV (1.1%), where the percentages are of those energies' mean size. Vibrations are taken on a rigid slab, so by the reduced mass the stretch of a bond to one of its N, other than H's, can be a quarter or more too low. The film is taken to be this form of the crystal, though it may grow in another, or be amorphous.", "method": "Plane-wave PAW DFT in our DFT code. rev-vdW-DF2 made the structures and vibrations, from starts that learned potentials proposed, and r²SCAN+rVV10, optB88-vdW and RPBE are single points on those structures. optB88-vdW is close kin to rev-vdW-DF2, so their agreement shows little, and RPBE has no dispersion, so it binds large fragments too weakly. A star marks what is adsorbed. Each fragment is alone in its cell on a clean face, where a film that grows is crowded and rough. Energies are electronic, with no zero-point energy unless they say so. The slab is Ta48N48, with its lowest 56 atoms held, in a cell of 1.12 nm² by 27.5 Å, with a dipole correction. Its k-mesh is 2×2 shifted for structures and 3×3 shifted for energies, which are extrapolated from a Gaussian smearing of 0.2 eV. Each energy had a search for lower electronic states. rev-vdW-DF2's also tested for a magnet, and the other methods have spin only where it found one. Wavenumbers are with the slab held still, so by the reduced mass the stretch of a bond to one of its atoms is too low, by up to about half where that atom is much the lighter. Reactants and products are each at their lowest found, and apart, from runs that aren't among those timed here. Atoms count as bonded within 1.22 times the sum of their covalent radii plus 0.1 Å, and hollows of different stacking aren't told apart.", "search": "The learned potential PET-MAD began 18 scans and 40 guesses with the bonds half made, and refined the lowest, which it also tried at 24 other places. Another learned potential climbed from 32 copies of the lowest tops. DFT tried 3 of the lowest paths, and a lower one may exist. Moves between sites and conformers are taken to be faster than the step. One calculator jumped between all these structures, which is the likely cause of any warning on its trajectory's energy.", "known_errors": ["Against 15 barriers of small molecules on Ru, Rh, Ir and NiAl, derived from measurements (three are those of functionals that match molecular beams, one of them RPBE), the mean absolute error was 0.41 eV (46% of the mean size) in rev-vdW-DF2, 0.50 (55%) in r²SCAN+rVV10, 0.35 (39%) in optB88-vdW and 0.16 (18%) in RPBE. On average rev-vdW-DF2 put the 7 from the gas 0.56 eV (77%) too low, the 5 splittings on the surface 0.29 eV (31%) too low and the 3 recombinations 0.28 eV (22%) too high. In rev-vdW-DF2, 29 differences between them of over 0.2 eV (0.87 on average) were 58% off, and 86% had the right sign. So rev-vdW-DF2 missed our pass mark (0.2 eV and 25%, with differences under 50% off and 85% right in sign). RPBE met it. Trends between faces are barely tested. No measured case had a halogen, a precursor or a large ligand, or was on Mo or a silicide.", "In all 26 whole reactions that were checked against tabulated enthalpies (of metal halides, carbonyls and RuO₄), all four methods put the way from the gaseous precursor to the film too far uphill, by a mean 1.6 to 1.9 eV a molecule (47% to 57% of the mean size). Their spread doesn't show this error, and how it's shared among the steps is unknown.", "A random 162 steps were searched again on PET-MAD alone, about three times as hard and from another seed. In rev-vdW-DF2 its top was over 0.1 eV lower (about 14% of a typical barrier) in 24, and that much higher in 11. Only 10 of the lower ones were converged saddles that lead to the products, and those were at most 0.5 eV lower.", "As a test of the program alone, VASP made r²SCAN+rVV10 single points on the same structures for 1099 steps of smaller fragments without spin. Its barriers differed from our DFT code's by a mean 0.004 eV (0.6% of their mean size), and by at most 0.03."], "outcome": "The top is a saddle that was converged on DFT's forces, with a negative curvature along its mode. DFT relaxations from its two sides gave the structures before and after it. Those could stop at 0.05 eV/Å, so either may be a shelf and no true minimum. The saddle's mode hardly changes the reacting Ta–Cl distance, so it's mainly another motion, such as a turn, a slide or an approach to the slab.", "top_above_the_reactants_eV": {"rev-vdW-DF2": 0.17, "r²SCAN+rVV10": 0.11, "optB88-vdW": 0.15, "RPBE": 0.23, "range": "0.12 eV, 73% of their mean size (0.06 eV without RPBE)"}, "reaction_energy_eV": {"rev-vdW-DF2": -1.08, "r²SCAN+rVV10": -1.18, "optB88-vdW": -1.05, "RPBE": -0.88, "range": "0.30 eV, 29% of their mean size (0.13 eV without RPBE)", "signs": "agree"}, "rates": {"about": "By transition-state theory, at kT/h over the highest in free energy of the top and the two sides, with no tunnelling, diffusion or count of equivalent paths. Where two fragments meet, a constant is per site, and is to be multiplied by both coverages. The adsorbate's atoms vibrate harmonically on a rigid slab, with imaginary modes and those under 50 cm⁻¹ raised to that, which understates the entropy of what is loosely bound.", "°C": [200, 300, 400], "forward": {"rev-vdW-DF2_zero_point_change_to_the_top_eV": -0.03, "rev-vdW-DF2_prefactor_over_the_top_at_300_°C_per_s": "6.6e+12", "log10_rate_constant_per_s": {"rev-vdW-DF2": [11.3, 11.6, 11.8], "r²SCAN+rVV10": [11.9, 12.1, 12.2], "optB88-vdW": [11.4, 11.7, 11.9], "RPBE": [10.7, 11.1, 11.4], "range": [1.2, 1.0, 0.8], "range_without_RPBE": [0.6, 0.5, 0.4]}}, "backward": {"rev-vdW-DF2_zero_point_change_to_the_top_eV": 0.0, "rev-vdW-DF2_prefactor_over_the_top_at_300_°C_per_s": "2.5e+12", "log10_rate_constant_per_s": {"rev-vdW-DF2": [-0.9, 1.4, 3.1], "r²SCAN+rVV10": [-1.4, 1.0, 2.7], "optB88-vdW": [-0.4, 1.8, 3.4], "RPBE": [0.7, 2.7, 4.2], "range": [2.1, 1.7, 1.5], "range_without_RPBE": [1.0, 0.8, 0.7]}}}, "in_rev-vdW-DF2": {"apart": {"Ta(NH3)Cl4*": "Ta to 1 N and 4 Ta; Cl to 1 Ta (×3)", "Ta(NH3)Cl3*": "Ta to 2 N and 5 Ta; Cl to 1 Ta (×2); Cl to 2 Ta", "Cl*": "Cl to 2 Ta"}, "along_the_path": {"before": {"eV_against_the_top_on_the_structures_mesh": -0.08, "parting_Ta1–Cl5_Å": 2.45, "bonded": "Ta to 1 N and 2 Ta; Cl to 2 Ta; Cl to 1 Ta"}, "top": {"eV_against_the_top_on_the_structures_mesh": 0.0, "parting_Ta1–Cl5_Å": 2.53, "bonded": "Ta to 1 N and 2 Ta; Cl to 1 Ta (×3)"}, "after": {"eV_against_the_top_on_the_structures_mesh": -0.86, "parting_Ta1–Cl5_Å": 4.2, "bonded": "Ta to 1 N and 4 Ta; Cl to 1 Ta (×2); Cl to 2 Ta"}}, "at_the_top": {"bonds_to_the_slab_Å": {"Ta1–N(s)": [2.01], "Ta1–Ta(s)": [2.8, 3.26], "Cl2–Ta(s)": [2.53], "Cl3–Ta(s)": [2.55], "Cl4–Ta(s)": [2.85]}, "own_bonds_Å": {"Ta1–Cl2": 2.62, "Ta1–Cl3": 2.51, "Ta1–Cl4": 2.48, "Ta1–Cl5": 2.53, "Ta1–N6": 2.34, "N6–H7": 1.03, "N6–H8": 1.02, "N6–H9": 1.02}, "bader_charge_e": -0.63, "bader_charges_e": {"Ta1": 1.86, "Cl2": -0.67, "Cl3": -0.64, "Cl4": -0.64, "Cl5": -0.65, "N6": -1.06, "H7": 0.4, "H8": 0.39, "H9": 0.38}, "work_function_eV": {"clean": 4.28, "with_it": 3.52}, "d_band_centre_of_the_bonded_atoms_when_clean_eV": 0.9, "largest_move_of_a_slab_atom_Å": 0.1, "wavenumbers_cm-1": "47i 56 65 87 88 101 105 122 140 157 170 194 200 206 224 241 252 271 332 604 614 1188 1583 1604 3330 3437 3451", "structure_Å": "Ta1 0.00 0.00 1.46; Cl2 -2.00 1.69 1.62; Cl3 -1.62 -1.84 2.00; Cl4 1.54 1.91 1.86; Cl5 2.10 -1.24 2.17; N6 -0.22 0.35 3.77; H7 0.52 -0.20 4.22; H8 -0.06 1.34 4.00; H9 -1.12 0.07 4.16; Ta(s) -0.02 0.33 -1.32; Ta(s) -1.33 -2.24 -0.50; N(s) 0.43 -1.28 -0.03; Ta(s) -1.28 2.89 -0.49; Ta(s) 1.90 2.89 -0.80"}}, "run_times": ["a search for a fragment's poses with the learned potential PET-MAD (105 atoms): 951 s on 16 vCPUs (Intel Xeon).", "a search for a step's saddles with the learned potential PET-MAD (105 atoms): 744 s on 16 vCPUs (Intel Xeon).", "rev-vdW-DF2 search for a saddle and its ends in our DFT code, with the learned potential PET-MAD choosing the steps, 4 runs (105 atoms): 525 to 2,371 s each on 16 vCPUs (AMD EPYC).", "rev-vdW-DF2 relaxation of a slab in our DFT code (96 atoms): 72 s on 16 vCPUs (AMD EPYC).", "rev-vdW-DF2 single point on a slab in our DFT code, with a search for lower electronic states, 3 runs (96 to 105 atoms): 88 to 674 s each on 16 vCPUs (AMD EPYC, Intel Xeon).", "r²SCAN+rVV10 single point on a slab in our DFT code, with a search for lower electronic states, 2 runs (96 to 105 atoms): 280 to 867 s each on 16 vCPUs (AMD EPYC, Intel Xeon).", "optB88-vdW single point on a slab in our DFT code, with a search for lower electronic states, 2 runs (96 to 105 atoms): 127 to 216 s each on 16 vCPUs (Intel Xeon).", "RPBE single point on a slab in our DFT code, with a search for lower electronic states, 2 runs (96 to 105 atoms): 103 to 146 s each on 16 vCPUs (AMD EPYC, Intel Xeon).", "searches for saddles and their ends with a learned potential, and not DFT (105 atoms): 38 s on one shared H100.", "rev-vdW-DF2 force constants of an adsorbate by finite differences in our DFT code, 2 runs (105 atoms): 1,506 to 3,099 s each on 16 vCPUs (Intel Xeon)."]}